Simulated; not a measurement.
{"formula": "Pb(IO3)2", "space_group": "P2_1/c", "property": "band gap", "method": {"name": "HSE06, without phonons or spin–orbit coupling, but for the values that name the coupling", "program": "dft", "known_error": "In our tests on ten halides of Tl or Pb, HSE06 without spin–orbit coupling missed the measured gap by 0.3 eV on average, either way."}, "notes": ["HSE06's band edges were sought on its k-mesh, at points where the ground state's bands lie at or near their edges, and where its own levels pointed to a narrower gap. So a place that symmetry doesn't fix is usually taken from those bands, and is only rough.", "The change that spin–orbit coupling makes to the gap is from HSE06 made self-consistent with it.", "HSE06's band edges weren't searched for again with the coupling, so its gap with that may really be narrower.", "In our tests on five halides of Tl or Pb, HSE06's gap with the coupling was 0.4 to 1.0 eV narrower than the measured one.", "Coordinates of k are in the reciprocal axes of the conventional cell."], "caution": "The crystal's structure or ground state is in some doubt; see the notes after the results.", "values": {"band_gap_eV": 4.54, "gap_type": "indirect", "valence_top_at": "near k = (0.26, 0, 0.08)", "conduction_bottom_at": "near k = (0.33, 0.34, 0.11)", "least_direct_gap_eV": 4.57, "least_direct_gap_at": "near k = (0.28, 0.17, 0.11)", "band_gap_with_spin_orbit_eV": 4.32, "least_direct_gap_with_spin_orbit_eV": 4.35}, "structure": {"cell": {"a": 6.947, "b": 13.269, "c": 7.148, "beta": 116.77}, "sites": [["Pb", "4e", 0.0281, 0.1299, 0.3396], ["I", "4e", 0.3337, 0.6178, 0.8784], ["I", "4e", 0.337, 0.116, 0.972], ["O", "4e", 0.0845, 0.1679, 0.9501], ["O", "4e", 0.1491, 0.5566, 0.9608], ["O", "4e", 0.2685, 0.5175, 0.4461], ["O", "4e", 0.2959, 0.7477, 0.9284], ["O", "4e", 0.3116, 0.1461, 0.7134], ["O", "4e", 0.4175, 0.0943, 0.3815]], "relaxed_in": "r²SCAN", "starting_structure": "a calculated one from the Materials Cloud three-dimensional crystals database, as copied in the data set Massive Atomic Diversity"}, "ground_state": {"method": "r²SCAN", "program": "dft", "energy_above_hull_meV_per_atom": 0, "band_gap_eV": 3.72, "band_gap_with_spin_orbit_eV": 3.51, "magnetic_order": "none"}, "notes_on_the_results": {"notes": ["At their nearest, the two edges' k-points lie 0.19 Å⁻¹ apart.", "The remaining notes are on the crystal's structure and ground state.", "The ground state's band edges weren't searched for again with spin–orbit coupling, so its gap with that may be too wide."]}, "run_times": {"this_property": ["HSE06 single point with band energies, 2 runs (36 atoms): 72 s (10 k-points, bands at 3 k-points) and 2.0 min (12 k-points, bands at 11 k-points) on 16 vCPUs (Intel Xeon).", "HSE06+SOC single point with band energies (36 atoms, 10 k-points, bands at 3 k-points): 4.9 min on 32 vCPUs (Intel Xeon).", "Together these used 3.5 vCPU-hours."]}}